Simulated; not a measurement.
{"formula": "PdPt2Ag", "space_group": "P4/mmm", "property": "electric field gradients and quadrupole couplings", "method": {"name": "r²SCAN", "program": "dft", "known_error": "In our tests on 74 crystals, 83 quadrupole couplings of various elements lay typically 10% from the measured ones, and within 25% four times in five, though small ones can be far off."}, "notes": ["Spin–orbit coupling is left out, which can move the gradients at and beside Pt. In our tests it moved some heavy elements' by next to nothing, and Bi's in Bi₂Se₃ by over half."], "caution": "Some of these results are doubtful; see the notes after them.", "values": {"sites": null}, "structure": {"cell": {"a": 3.923, "c": 4.042}, "sites": [["Pd", "1a", 0, 0, 0], ["Pt", "2e", 0, 0.5, 0.5], ["Ag", "1c", 0.5, 0.5, 0]], "relaxed_in": "r²SCAN", "starting_structure": "a calculated one from the Alexandria database"}, "ground_state": {"method": "r²SCAN", "program": "dft", "energy_above_hull_meV_per_atom": 49, "magnetic_order": "none"}, "notes_on_the_results": {"notes": ["The gradients are for atoms at rest. Vzz is the tensor's principal value of largest size, in 10²¹ V/m², and η its asymmetry. None is given as a value, since a gradient at Pt didn't settle.", "The gradient at Pt didn't settle, since its Vzz of about +1.00 changes by 0.35 on a coarser mesh of k-points.", "Vzz at other sites: Pd +1.54, Ag −1.11.", "At another element's site that isn't called unsure, a coarser mesh of k-points may change the gradient by up to a quarter, or by 0.04 × 10²¹ V/m² where it is small."]}, "run_times": {"this_property": ["r²SCAN single point with electric field gradients (4 atoms, 16,000 k-points, 800 eV cutoff): 51 s on 16 vCPUs (Intel Xeon).", "r²SCAN single point with electric field gradients (4 atoms, 6,300 k-points, 800 eV cutoff): 1.7 min on 4 vCPUs (Intel Xeon).", "Together these used 21 vCPU-minutes."]}}